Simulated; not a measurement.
{"formula": "Pd8BAs2", "space_group": "C2/m", "property": "optical response and colour of a metal", "method": {"name": "r²SCAN", "program": "dft", "known_error": "In our tests on 21 metals, its reflectance near 633 nm missed the measured one by 4 percentage points in the median, but by 19 to 28 in copper, TiN and AuAl₂, and in an earlier test by 38 in VN."}, "notes": ["The spectrum is that of independent particles, without local fields or spin–orbit coupling. The free electrons' damping isn't calculated, but taken as 0.1 eV. The transitions between bands are smeared by 0.1 eV, and their lifetimes, which would smooth peaks and dips, are left out.", "A reflectance is a flat surface's at normal incidence, and the colour is that of its mirror reflection in daylight. They and ε are means over polarisations. The film is free-standing and has that mean ε, and the sunlight is AM1.5G. The sphere is far smaller than the wavelength, and a value for a range is a mean over photon energy.", "The lowest plasmon is taken as the first energy at which ε₁ rises through zero with an ε₂ under 2, or under 5 if that zero is sharp. The strongest peak of energy loss can lie far higher. Over 8 eV ε₁ often grazes zero, so the plasmon can be many eV wide, and another zero could have counted. Its energy hasn't been tested against measurement."], "structure": {"cell": {"a": 14.373, "b": 4.271, "c": 5.516, "beta": 110.37}, "sites": [["Pd", "4i", 0.0884, 0, 0.401], ["Pd", "4i", 0.1511, 0, 0.9592], ["Pd", "4i", 0.2941, 0, 0.7002], ["Pd", "4i", 0.4768, 0, 0.2108], ["B", "2a", 0, 0, 0], ["As", "4i", 0.3264, 0, 0.3031]], "relaxed_in": "r²SCAN", "starting_structure": "a calculated one from the Alexandria database"}, "values": {"unscreened_plasma_energy_of_free_electrons_eV": 4.38, "least_unscreened_plasma_energy_over_polarisations_eV": 3.57, "polarisation_of_plasmon_and_onset": "in the direction in which the crystal conducts best", "lowest_plasmon_eV": 13.69, "interband_onset_eV": null, "reflectance_percent": {"450 nm": 47, "550 nm": 51, "633 nm": 55, "650 nm": 56}, "permittivity_at_633_nm": {"ε1": -3.0, "ε2": 18}, "interband_ε2": {"0.5 eV": 41, "0.75 eV": 32, "1 eV": 34, "1.25 eV": 32, "1.5 eV": 26, "2 eV": 17, "3 eV": 13, "5 eV": 7.4}, "plasmonic_quality_−ε1/ε2_at_633_nm": 0.17, "colour_CIELAB": {"L*": 77, "a*": 1, "b*": 4, "C*": 4}, "sunlight_absorbed_by_an_opaque_piece_percent": 41, "daylight_through_a_10_nm_film_percent": 28, "width_of_hyperbolic_range_eV": 0.0, "absorption_of_a_small_sphere_in_water_um2_per_um3": {"400 to 700 nm": 17, "700 to 1350 nm": 5.2}, "mean_interband_ε2_from_800_to_2500_nm": 32}, "ground_state": {"method": "r²SCAN", "program": "dft", "energy_above_hull_meV_per_atom": 87, "magnetic_order": "none"}, "notes_on_the_results": {"notes": ["The free electrons' plasma energy is 4.38 eV (5.2 along b, 4.2 nearly perpendicular to the ab plane and 3.6 at 9° from a). The plasmon is given for light polarised in the direction in which the crystal conducts best. That polarisation's ε₁ first rises through zero at 2.18 eV, but with an ε₂ of 12 that is too damped to count as a plasmon. The lowest zero that is sharp, or has little loss, is the plasmon at 13.69 eV.", "For light polarised in the direction in which the crystal conducts best, the ε₂ of the transitions between bands is already over 1 at 0.3 eV, the lowest energy that is looked at, so no onset is given. A clear window, in which it stays under 1 just above the plasmon, is looked for only where the plasmon lies under 5 eV.", "At 633 nm, by axis, ε is −6.1 + 21i at 5° from c, −3.4 + 13i along b and 0.38 + 19i nearly perpendicular to the bc plane. Depending on the polarisation, the reflectance runs from 53 to 60%, a contrast of 8 points by the unrounded values.", "The absorption of a small sphere of it in water has no strong, clear peak between 0.5 and 5 eV, but rises to 60 μm² per μm³ by 5 eV. The sphere's plasmon needs ε₁ near −3.5 and a small ε₂.", "From 3.79 eV to 5.28 eV, ε₁ is negative for one polarisation and positive for another, and that is the widest of several such stretches. But to count as hyperbolic it has to be larger in size than ε₂ in both, and no such range is 0.05 eV wide. Within that stretch it comes nearest at 5.04 eV, where ε is −0.64 + 7.6i at 22° from c and 0.44 + 7.5i at 43° from a."]}, "run_times": {"this_property": ["r²SCAN single point with independent-particle optics (11 atoms, 384 k-points, 180 bands, k·p interpolation between the k-points): 59 s on 16 vCPUs (AMD EPYC)."]}}